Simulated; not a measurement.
{"material": "amorphous SiO₂/largely crystalline HfO₂ with an oxide layer of 75% In and 25% V", "family": "dipole layers between amorphous silica and largely crystalline hafnia", "design": {"dopant": "In", "codopant": "V", "share": 25}, "added_cations_1e14_per_cm2": {"In": 5.44, "V": 1.81}, "method": "Learned potentials made this structure. NEP89 quenched the two films, and PET-MAD relaxed them, and then, with every mass set to 25 u, melted the middle of the stack at 5000 K, held it at 3200 K for 4.5 ps, cooled it to 1400 K in 9 ps and then to 100 K, and relaxed it. r²SCAN at 500 eV (PAW, Γ point, dipole correction) then relaxed it for up to 12 steps, towards 0.12 eV/Å. Atoms tagged 0 stayed where the potentials put them, and those tagged 2 moved as one body. The undoped stacks' and crystalline oxides' values were calculated beforehand in the DFT code, with the same PAW files. A threshold shift is the vacuum step of a blank, which is the same stack with a layer of HfO₂, less this stack's.", "check_against_measurements": "This method missed its check: for six elements, differences between mean shifts were 0.32 V off, where 0.25 was allowed and predicting no change gives 0.44. That supports a large change's direction, and not its size. The other quantities are unchecked. No measured shift was compared for In. No measured shift was compared for V.", "limits": "There is no silicon channel, gate metal or fixed charge, and the layer was put at the interface by hand. The potentials have no explicit long-range electrostatics. PET-MAD's energies favour large dipoles more than r²SCAN's do, so it probably exaggerates differences between layers. The slab's free faces can set its gap. The melt's height is fixed by an assumed volume for each oxide, which the added thickness mostly repeats.", "note": "This is one small glass. Its step scatters from glass to glass by 0.6 to 1.2 V, depending on the layer, so only the mean of many is a prediction. A state's shares are as the DFT code divides it among the atoms, and another division would give other shares.", "zero_of_the_shifts": "The blank only adds HfO₂ to HfO₂, which should shift nothing, yet its vacuum step lies 0.26 ± 0.05 V from that of the stack with no layer, for an unknown cause. So the zero of these shifts is unsure by about that much, and those from the blank were mostly more negative than the measured ones. This layer's mean shift is negative from the blank and positive from the stack with no layer, so the calculation doesn't show which way it moves a threshold.", "threshold_shift_of_all_cells_V": {"mean": -0.093, "standard_error": 0.066, "cells": 123, "mean_from_the_stack_with_no_layer": 0.174}, "r2SCAN": {"vacuum_step_hafnia_less_silica_eV": -1.68, "slab_gap_eV": 1.768, "highest_filled_state_shares": {"O": 0.96, "Si": 0.03, "Hf": 0.0, "In": 0.01, "V": 0.0}, "lowest_empty_state_shares": {"O": 0.26, "Si": 0.0, "Hf": 0.04, "In": 0.0, "V": 0.7}, "threshold_shift_V": 0.653, "largest_force_left_eV_per_angstrom": 0.093, "dopants": {"In": {"effective_coordination_number": 4.72, "oxygen_bond_angstrom": 2.133, "share_of_its_oxygens_on_Si": 0.35, "share_of_its_oxygens_on_Hf": 0.69}, "V": {"effective_coordination_number": 3.87, "oxygen_bond_angstrom": 1.702, "share_of_its_oxygens_on_Si": 0.12, "share_of_its_oxygens_on_Hf": 0.75}}, "Si_O_Si_bridges": 43, "oxygens_on_one_Si": 10, "O_O_bonds": 0}, "structure_from_the_learned_potentials": {"cell_angstrom": [10.5, 10.5, 29.0], "elements": "O Si O Si O O O O O O Si O Si O O O O Si O Si O O O Si O O Si O O O O Si Si Si O O Si O Si O O O O O O O Si Si Si O Si O Si Si O Si O O O O Si O Si Si O O O O O O Si O O Hf O O O O O O O Hf O O Hf O O Hf Hf Hf Hf O O O O O Hf O O O O O Hf O Hf Hf Hf O Hf O Hf Hf O O O Hf O Hf Hf O O O O Hf O O O O O O Hf O O Hf O O Hf O O Hf Hf O O O O In In O O O In V In O O O V O O In O O O In O O", "tags": "1000110001011011010110111001100111110001110011100010011110000100000001001121121222111222111222112121122121211221121121122122122221122211211222111111111111111111111111", "positions_angstrom": [[1.319, 2.984, 10.288], [8.499, 0.38, 6.44], [6.005, 5.307, 8.032], [9.253, 5.872, 6.974], [6.878, 1.991, 12.091], [6.962, 3.624, 9.902], [2.183, 1.842, 8.22], [8.112, 10.235, 7.883], [0.698, 2.908, 6.3], [5.815, 9.596, 9.856], [9.8, 2.844, 7.147], [9.432, 5.157, 10.289], [0.985, 1.728, 9.311], [5.594, 0.103, 7.413], [3.089, 3.767, 12.077], [9.718, 9.217, 11.901], [1.512, 9.627, 7.889], [5.487, 9.709, 11.513], [10.091, 1.973, 8.484], [9.35, 6.721, 9.864], [4.524, 4.32, 9.929], [7.318, 10.379, 5.428], [7.139, 1.142, 9.552], [3.651, 4.961, 11.128], [4.737, 0.418, 12.288], [7.854, 5.862, 6.142], [1.434, 7.113, 6.125], [8.309, 7.747, 13.541], [2.726, 8.272, 9.846], [1.994, 0.681, 5.86], [9.397, 4.352, 7.513], [8.349, 8.478, 12.055], [8.553, 8.412, 14.998], [1.639, 3.116, 11.862], [6.618, 5.377, 14.679], [4.728, 8.394, 12.08], [5.011, 2.874, 6.225], [5.503, 6.865, 5.924], [4.252, 7.87, 5.932], [8.203, 7.447, 10.79], [1.734, 1.722, 12.682], [0.855, 0.42, 10.195], [9.069, 6.907, 8.238], [4.816, 9.271, 5.216], [0.294, 7.336, 10.242], [2.392, 5.72, 10.427], [9.476, 4.106, 11.505], [2.5, 8.381, 8.281], [2.096, 2.129, 6.616], [8.59, 2.023, 6.417], [3.684, 7.396, 12.797], [5.71, 4.23, 5.644], [5.738, 3.947, 8.908], [1.819, 7.215, 10.698], [9.468, 0.729, 13.786], [7.468, 2.264, 10.646], [0.368, 4.03, 12.348], [1.685, 7.072, 7.745], [0.053, 6.23, 6.007], [9.991, 10.393, 6.134], [1.025, 9.971, 6.359], [8.335, 4.564, 12.58], [6.66, 10.376, 8.595], [6.28, 5.552, 6.431], [3.852, 8.416, 7.399], [5.303, 1.534, 5.343], [3.381, 3.003, 6.19], [5.571, 2.79, 7.769], [1.128, 8.597, 5.53], [10.091, 8.891, 15.341], [5.718, 0.02, 5.79], [2.946, 6.941, 5.44], [10.209, 2.572, 18.816], [3.349, 7.883, 16.365], [6.462, 9.165, 21.964], [1.813, 8.333, 17.749], [4.018, 2.212, 17.24], [6.46, 3.919, 21.965], [6.71, 6.33, 18.602], [8.213, 3.592, 23.776], [8.212, 8.844, 23.777], [4.71, 5.033, 22.259], [3.452, 7.552, 14.406], [1.157, 10.042, 20.102], [10.133, 0.723, 19.381], [9.961, 9.167, 21.96], [1.219, 1.15, 23.724], [8.211, 10.282, 22.25], [3.188, 4.072, 16.518], [0.093, 0.464, 15.509], [9.932, 3.664, 17.115], [9.964, 1.192, 21.769], [4.713, 1.15, 23.723], [2.959, 3.92, 21.966], [9.089, 2.588, 10.982], [6.508, 9.302, 18.553], [4.713, 10.28, 22.251], [5.39, 2.533, 19.516], [1.21, 3.59, 23.784], [1.315, 3.789, 16.368], [5.369, 7.862, 16.317], [6.462, 6.443, 21.774], [2.961, 7.696, 23.355], [8.216, 4.883, 20.153], [2.961, 2.444, 23.351], [5.973, 2.671, 16.272], [9.962, 2.446, 23.352], [9.136, 4.664, 15.281], [5.907, 9.831, 16.615], [1.207, 8.844, 23.778], [1.211, 5.031, 22.258], [9.811, 6.058, 19.64], [7.619, 3.635, 17.576], [2.964, 1.197, 21.763], [8.28, 0.233, 20.076], [3.064, 5.942, 19.431], [4.707, 3.59, 23.779], [6.544, 4.381, 19.107], [2.89, 9.578, 19.107], [9.965, 3.916, 21.965], [8.204, 1.154, 23.721], [1.235, 5.538, 20.112], [1.218, 6.403, 23.727], [1.21, 10.283, 22.25], [10.24, 10.347, 17.59], [2.966, 6.446, 21.771], [2.96, 9.171, 21.969], [9.961, 6.442, 21.774], [8.213, 6.402, 23.729], [9.655, 2.037, 16.094], [6.411, 0.634, 19.531], [6.46, 1.193, 21.765], [4.713, 8.84, 23.777], [6.462, 7.694, 23.356], [3.169, 6.072, 17.241], [7.501, 9.67, 15.206], [9.962, 7.699, 23.353], [4.773, 5.177, 20.113], [4.69, 10.266, 20.128], [6.46, 2.445, 23.349], [8.213, 5.032, 22.256], [4.712, 6.4, 23.733], [1.993, 0.514, 15.079], [9.422, 7.905, 19.319], [3.92, 9.709, 17.245], [3.587, 1.293, 13.934], [7.294, 0.8, 13.688], [5.32, 4.453, 17.167], [4.277, 5.967, 12.243], [5.461, 0.795, 15.142], [6.016, 7.754, 19.896], [7.897, 4.36, 14.255], [6.62, 6.223, 16.55], [6.48, 1.117, 17.547], [4.179, 3.185, 14.994], [2.156, 7.594, 12.232], [3.69, 2.414, 18.893], [10.093, 5.673, 17.748], [7.28, 2.759, 14.734], [10.156, 8.166, 17.429], [2.887, 3.912, 18.716], [2.615, 1.169, 19.03], [8.312, 7.431, 16.269], [0.048, 0.525, 12.026], [3.919, 7.793, 19.477], [7.062, 9.56, 12.153]]}, "structure_after_r2SCAN": {"cell_angstrom": [10.5, 10.5, 29.0], "elements": "O Si O Si O O O O O O Si O Si O O O O Si O Si O O O Si O O Si O O O O Si Si Si O O Si O Si O O O O O O O Si Si Si O Si O Si Si O Si O O O O Si O Si Si O O O O O O Si O O Hf O O O O O O O Hf O O Hf O O Hf Hf Hf Hf O O O O O Hf O O O O O Hf O Hf Hf Hf O Hf O Hf Hf O O O Hf O Hf Hf O O O O Hf O O O O O O Hf O O Hf O O Hf O O Hf Hf O O O O In In O O O In V In O O O V O O In O O O In O O", "tags": "1000110001011011010110111001100111110001110011100010011110000100000001001121121222111222111222112121122121211221121121122122122221122211211222111111111111111111111111", "positions_angstrom": [[1.281, 2.955, 10.288], [8.499, 0.38, 6.44], [6.005, 5.307, 8.032], [9.253, 5.872, 6.974], [6.883, 1.93, 12.061], [6.955, 3.634, 9.913], [2.183, 1.842, 8.22], [8.112, 10.235, 7.883], [0.698, 2.908, 6.3], [5.863, 9.509, 9.791], [9.8, 2.844, 7.147], [9.545, 5.095, 10.198], [0.987, 1.711, 9.286], [5.594, 0.103, 7.413], [3.078, 3.72, 12.044], [9.654, 9.194, 11.685], [1.512, 9.627, 7.889], [5.496, 9.628, 11.418], [10.091, 1.973, 8.484], [9.378, 6.668, 9.834], [4.484, 4.254, 9.884], [7.318, 10.379, 5.428], [7.087, 1.147, 9.535], [3.628, 4.899, 11.078], [4.701, 0.348, 12.094], [7.854, 5.862, 6.142], [1.434, 7.113, 6.125], [8.405, 7.637, 13.4], [2.74, 8.242, 9.84], [1.994, 0.681, 5.86], [9.397, 4.352, 7.513], [8.337, 8.394, 11.94], [8.7, 8.279, 14.851], [1.636, 3.054, 11.856], [6.685, 5.238, 14.514], [4.774, 8.308, 12.007], [5.011, 2.874, 6.225], [5.503, 6.865, 5.924], [4.252, 7.87, 5.932], [8.171, 7.316, 10.728], [1.759, 1.646, 12.632], [0.93, 0.37, 10.123], [9.069, 6.907, 8.238], [4.816, 9.271, 5.216], [0.299, 7.313, 10.24], [2.372, 5.674, 10.395], [9.529, 4.048, 11.41], [2.5, 8.381, 8.281], [2.096, 2.129, 6.616], [8.59, 2.023, 6.417], [3.727, 7.32, 12.71], [5.71, 4.23, 5.644], [5.738, 3.947, 8.908], [1.826, 7.177, 10.668], [9.565, 0.595, 13.671], [7.454, 2.255, 10.622], [0.359, 3.952, 12.35], [1.685, 7.072, 7.745], [0.053, 6.23, 6.007], [9.991, 10.393, 6.134], [1.025, 9.971, 6.359], [8.353, 4.553, 12.419], [6.66, 10.376, 8.595], [6.28, 5.552, 6.431], [3.852, 8.416, 7.399], [5.303, 1.534, 5.343], [3.381, 3.003, 6.19], [5.571, 2.79, 7.769], [1.128, 8.597, 5.53], [10.242, 8.751, 15.154], [5.718, 0.02, 5.79], [2.946, 6.941, 5.44], [10.407, 2.495, 18.597], [3.498, 7.766, 16.245], [6.671, 9.023, 21.706], [1.967, 8.185, 17.632], [4.186, 2.068, 17.022], [6.669, 3.776, 21.707], [6.908, 6.176, 18.395], [8.422, 3.45, 23.518], [8.421, 8.701, 23.518], [4.919, 4.89, 22.0], [3.54, 7.45, 14.314], [1.341, 9.928, 19.875], [10.337, 0.647, 19.165], [10.17, 9.024, 21.702], [1.428, 1.008, 23.465], [8.42, 10.139, 21.992], [3.349, 3.944, 16.302], [0.256, 0.323, 15.349], [10.112, 3.549, 16.882], [10.173, 1.05, 21.511], [4.922, 1.008, 23.465], [3.167, 3.777, 21.708], [9.087, 2.537, 10.923], [6.722, 9.184, 18.312], [4.921, 10.138, 21.993], [5.539, 2.384, 19.296], [1.418, 3.448, 23.525], [1.489, 3.644, 16.123], [5.51, 7.751, 16.15], [6.67, 6.3, 21.516], [3.17, 7.554, 23.097], [8.424, 4.727, 19.908], [3.17, 2.301, 23.092], [6.142, 2.565, 16.088], [10.17, 2.304, 23.093], [9.253, 4.597, 15.098], [6.048, 9.722, 16.412], [1.416, 8.701, 23.519], [1.42, 4.888, 22.0], [10.004, 5.912, 19.398], [7.771, 3.467, 17.384], [3.173, 1.054, 21.505], [8.488, 0.127, 19.825], [3.257, 5.807, 19.195], [4.916, 3.448, 23.521], [6.726, 4.238, 18.906], [3.081, 9.46, 18.914], [10.173, 3.773, 21.706], [8.413, 1.011, 23.462], [1.432, 5.409, 19.868], [1.426, 6.26, 23.469], [1.419, 10.14, 21.992], [10.42, 10.217, 17.397], [3.175, 6.304, 21.513], [3.169, 9.028, 21.71], [10.17, 6.3, 21.515], [8.422, 6.26, 23.471], [9.839, 1.913, 15.906], [6.615, 0.505, 19.287], [6.668, 1.05, 21.506], [4.921, 8.698, 23.518], [6.671, 7.552, 23.097], [3.322, 5.925, 17.045], [7.667, 9.541, 15.081], [10.17, 7.556, 23.094], [4.955, 5.023, 19.873], [4.89, 10.134, 19.881], [6.668, 2.303, 23.09], [8.422, 4.89, 21.998], [4.92, 6.257, 23.475], [2.161, 0.337, 14.931], [9.54, 7.745, 19.11], [4.069, 9.615, 17.066], [3.698, 1.202, 13.778], [7.428, 0.689, 13.57], [5.476, 4.333, 16.992], [4.302, 5.893, 12.164], [5.624, 0.682, 14.937], [6.234, 7.641, 19.627], [7.999, 4.274, 14.093], [6.747, 6.115, 16.358], [6.645, 0.994, 17.325], [4.348, 3.068, 14.789], [2.185, 7.538, 12.202], [3.846, 2.282, 18.671], [10.306, 5.558, 17.506], [7.473, 2.657, 14.588], [10.325, 8.033, 17.247], [3.032, 3.772, 18.504], [2.752, 1.046, 18.781], [8.47, 7.279, 16.101], [0.092, 0.437, 11.916], [4.141, 7.654, 19.19], [7.053, 9.473, 12.093]]}, "run_times": ["melt and quench of 2 cells with the learned potential PET-MAD, 64 runs (166 atoms): 2,128 to 5,548 s each on 4 vCPUs (AMD EPYC, Intel Xeon).", "r²SCAN relaxation, 127 runs (166 atoms): 118 to 1,987 s each on 16 vCPUs (AMD EPYC, Intel Xeon).", "HSE06 single point, 4 runs (166 atoms): 522 to 996 s each on 16 vCPUs (AMD EPYC, Intel Xeon)."]}